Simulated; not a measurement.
{"formula": "Na3LiTc2O6", "space_group": "C2/m", "property": "relaxed structure and formation energy", "method": {"name": "r²SCAN", "program": "dft", "known_error": "On oxides and halides in our tests, it missed measured formation enthalpies by 0.07 eV per atom and volumes by 1% on average. Its competing phases and elements may have used any of our builds. Put on one zero, their energies agreed within 0.13 meV per atom in nine of ten, but about one magnetic run in fifty ended in another state."}, "notes": ["The hull is built from a list of measured and predicted phases of these elements, in the same method. Most of those were relaxed by a learned potential and then loosely by DFT, which in a few left the potential's cell as it was.", "In our tests the cohesive energies of 22 transition metals missed by 0.4 eV per atom on average, and a compound carries its elements' errors in proportion.", "The density takes Tc's mass number as 98.", "A label such as Na1 counts that element's sites, in the structure's order.", "The formation energy is relative to bcc Na, bcc Li, hcp Tc and O₂ molecules.", "Our list of phases has no other structure of this formula, so none was compared.", "Technetium has no stable isotope, so this crystal is radioactive.", "r²SCAN can choose the wrong magnetic order, or give one to a crystal that really has none."], "caution": "Some of these results are doubtful; see the notes after them.", "structure": {"cell": {"a": 5.272, "b": 9.142, "c": 5.608, "beta": 108.23}, "sites": [["Na", "2a", 0, 0, 0], ["Na", "4g", 0, 0.3412, 0], ["Li", "2d", 0, 0.5, 0.5], ["Tc", "4h", 0, 0.1674, 0.5], ["O", "4i", 0.2195, 0, 0.7054], ["O", "8j", 0.2442, 0.325, 0.7077]], "relaxed_in": "r²SCAN", "before_relaxation": {"source": "a calculated one from the Open Quantum Materials Database", "space_group": "C2/m", "cell": {"a": 5.337, "b": 9.242, "c": 5.574, "beta": 108.52}, "sites": [["Na", "2a", 0, 0, 0], ["Na", "4g", 0, 0.3417, 0], ["Li", "2d", 0, 0.5, 0.5], ["Tc", "4h", 0, 0.1672, 0.5], ["O", "4i", 0.2199, 0, 0.7069], ["O", "8j", 0.2447, 0.3247, 0.7087]]}}, "values": {"formation_energy_eV_per_atom": -1.875, "energy_above_hull_meV_per_atom": 0, "cohesive_energy_eV_per_atom": 4.74, "band_gap_eV": 2.14, "gap_is_direct": false, "least_direct_gap_eV": 2.23, "density_g_per_cm3": 4.76, "volume_Å3_per_atom": 10.7, "magnetic_order": "antiferromagnetic", "kind_of_order_is_decided_in_this_method": true, "net_moment_μB_per_formula_unit": 0.0, "dimensions_of_bonding": 3, "is_polar": false, "nearest_neighbours_Å": {"Tc–O": 2.04, "Li–O": 2.14, "Na–O": 2.29}, "neighbours": {"Na1": "6 O (2 at 2.29 and 4 at 2.38 Å) [NaO₆ octahedron, angles 79 to 101°]", "Na2": "6 O (2 at 2.33, 2 at 2.34 and 2 at 2.38 Å) [NaO₆ octahedron, angles 78 to 103°]", "Li": "6 O (2 at 2.14 and 4 at 2.15 Å) [LiO₆ octahedron, angles 84 to 96°]", "Tc": "6 O at 2.04 Å [TcO₆ octahedron, angles 83 to 94°]", "O1": "2 Tc at 2.04 Å, 1 Li at 2.14 Å and 3 Na (1 at 2.29 and 2 at 2.34 Å)", "O2": "2 Tc at 2.04 Å, 1 Li at 2.15 Å and 3 Na (1 at 2.33 and 2 at 2.38 Å)"}, "shortest_distances_of_other_pairs_Å": {"Na–Na": 2.9, "Tc–Tc": 3.04, "Li–Tc": 3.04, "Na–Li": 3.16, "Na–Tc": 3.19}, "lowest_mixture_of_other_formulas": [{"formula": "Na2TcO3", "space_group": "C2/m", "share_of_atoms": 0.75, "formation_energy_eV_per_atom": -1.815, "structure_is_by_analogy": true}, {"formula": "Li2TcO3", "space_group": "C2/m", "share_of_atoms": 0.25, "formation_energy_eV_per_atom": -2.017, "structure_is_from": "our own calculations"}], "energy_above_that_mixture_meV_per_atom": -9}, "notes_on_the_results": {"notes": ["DFT reaches this structure both by itself and after a learned potential has taken the relaxation's first steps. No distortion of lower symmetry was looked for, except any that an order of spins or orbitals brings, so the crystal may be unstable against one.", "Through its 6 O, each Na shares edges with 6 Na, 2 Li and 4 Tc, and corners with 2 Li and 4 Tc. Through its 6 O, Li shares edges with 6 Na and 6 Tc, and corners with 6 Na. Through its 6 O, Tc shares edges with 6 Na, 3 Li and 3 Tc, and corners with 6 Na.", "The band gap is indirect, from the zone-boundary point k = (0, 1, 0) to a point near k = (0.33, 1, −0.31). The least direct gap lies at a point near k = (0.23, 1, −0.1). Here k is in the reciprocal axes of the conventional cell.", "Without a U, the gap in r²SCAN of a compound with moments on an open d shell can be several times too narrow."]}, "run_times": {"relaxation_and_ground_state": ["The learned potential PET-MAD, first guess at the structure, which DFT may not use (12 atoms): 13 s on 4 vCPUs (AMD EPYC).", "r²SCAN single point, 17 runs: from 6 s (12 atoms, 180 k-points, light settings) to 30 s (24 atoms, 40 k-points, spin-polarised, light settings) on 4 vCPUs (Intel Xeon), summing to 4.0 min.", "r²SCAN single point, 28 runs (spin-polarised): from 5 s (24 atoms, 45 k-points, light settings) to 30 s (12 atoms, 288 k-points) on 16 vCPUs, summing to 4.6 min.", "r²SCAN relaxation, 11 runs (spin-polarised): from 4 s (12 atoms, 45 k-points, 4 steps) to 18 s (12 atoms, 180 k-points, 9 steps) on 16 vCPUs, summing to 94 s.", "r²SCAN single point with band energies, 3 runs (12 atoms, 288 k-points, spin-polarised): from 9 s (bands at 38 k-points) to 25 s (bands at 151 k-points) on 16 vCPUs, summing to 47 s.", "Together these used 2.1 vCPU-hours."]}}